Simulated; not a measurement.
{"formula": "K2Fe2NpO6", "space_group": "Cm", "property": "band gap", "method": {"name": "HSE06, without phonons or spin–orbit coupling", "program": "dft", "known_error": "We have no test on such magnets, and in our tests on four magnetic dioxides of actinides HSE06 missed the measured gap by 0.3 eV on average."}, "notes": ["Whether the gap is direct is judged in the zone of the magnetic cell, which is twice as large as the crystal's primitive cell and folds its bands.", "Spin–orbit coupling, which is left out, splits a partly filled f shell, and may change this gap markedly.", "The remaining notes are on the crystal's structure and ground state.", "A partly filled 5f shell has several states in r²SCAN, and a calculation can end in one that is up to 0.1 eV per atom above the lowest, with another gap and another ranking of the magnetic orders. An order of the 5f electrons can distort a crystal far more here than it really does: in our tests it strained a cubic one by 3.5%.", "The ground state's moments on neptunium are the spins alone, without the orbital moments that spin–orbit coupling brings. The real moments on neptunium, and their order, may be quite different, or they may vanish.", "r²SCAN puts the filled 5f levels of neptunium too high and the empty ones too low, so the real gap may be much wider than r²SCAN's, as it was by 1.5 to 2 eV in our tests of three dioxides.", "r²SCAN+U can choose the wrong magnetic order, or give one to a crystal that really has none."], "values": {"band_gap_eV": 2.05, "gap_type": "indirect, but nearly direct", "least_direct_gap_eV": 2.08, "band_gap_with_spin_orbit_eV": null, "sizes_of_the_largest_moments_within_atomic_spheres_μB": {"Fe": 3.48, "Np": 1.13, "O": 0.14}}, "structure": {"cell": {"a": 5.596, "b": 9.445, "c": 6.617, "beta": 109.33}, "sites": [["K", "4b", 0, 0.1773, 0], ["Fe", "4b", 0.0078, 0.3372, 0.4956], ["Np", "2a", 0.9953, 0, 0.4993], ["O", "2a", 0.2676, 0, 0.3344], ["O", "2a", 0.7517, 0, 0.6802], ["O", "4b", 0.2094, 0.1666, 0.6721], ["O", "4b", 0.2779, 0.3401, 0.3171]], "relaxed_in": "r²SCAN+U (U = 2.5 eV on Fe)", "starting_structure": "a calculated one from the Alexandria database"}, "ground_state": {"method": "r²SCAN+U", "program": "dft", "energy_above_hull_meV_per_atom": 109, "band_gap_eV": 1.42, "band_gap_with_spin_orbit_eV": 1.19, "magnetic_order": "antiferromagnetic"}, "notes_on_the_results": {"notes": ["HSE06 with spin–orbit coupling isn't set up here for magnets. The change that the coupling makes in r²SCAN+U would leave a gap of 1.82 eV, but what it does to this partly filled shell there needn't hold in HSE06.", "The remaining notes are on the crystal's structure and ground state.", "The crystal's relaxation began in space group C2/m with 11 atoms in the primitive cell, and didn't keep that symmetry."]}, "run_times": {"this_property": ["HSE06 single point with band energies, 2 runs (22 atoms, 24 k-points, bands at 5 k-points, spin-polarised): 14 to 20 min each on 16 vCPUs (Intel Xeon).", "PBEsol+U single point, 2 runs (22 atoms, 12 k-points, spin-polarised): 28 to 41 s each on 4 vCPUs (Intel Xeon).", "PBEsol+U search for the lowest filling of the orbitals (22 atoms, 12 k-points, spin-polarised, light settings): 1.9 min on 4 vCPUs (Intel Xeon).", "Together these used 9.5 vCPU-hours."]}}